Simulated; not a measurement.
{"formula": "MnRe2O8", "space_group": "C2/m", "property": "one free layer's structure and bands, and the energy to peel it off the crystal", "method": {"name": "r²SCAN+U+rVV10 (U = 1.7 eV on Mn), with HSE06 for the gap that is marked so", "program": "dft", "known_error": "Layers with moments or a Hubbard U are all but untested against measurement, and in our tests of r²SCAN+rVV10 on others its exfoliation energies lay within the wide scatter of measurements for three crystals and 35% under the one measurement for a fourth, the gaps of 11 monolayers were on average a fifth narrower than tunnelling spectra give on a substrate (which itself narrows them), and the ionisation energies of three dichalcogenides were within 0.15 eV of the usual values on a substrate, so that with the narrow gaps their affinities came out 0.4 to 0.6 eV too large, while wide-gap BN's ionisation energy was 1.5 eV too small. Those tests were all without HSE06."}, "notes": ["The gap is called direct or indirect in the zone of the layer's magnetic cell.", "X lies along the layer's a, and Y along its b.", "The layer's gap and levels depend on the Hubbard U, and on the program: in our tests on three such layers, two programs' gaps differed by 0.03 to 0.5 eV.", "The layer's other figures leave out spin–orbit coupling.", "The free layer keeps the order of spins that it has within the crystal, and no other was tried.", "The shortest contact between the crystal's layers is O–O.", "The layer was relaxed with about 14 Å of vacuum between its images, keeping its symmetry, and wasn't tested for distortions or unstable vibrations. Its cell is converged to about 0.3% by its stress, with any steps made between relaxations in fixed cells.", "The space group and the ground state are the bulk crystal's, as are the sizes of the errors in the later notes, though their warnings about the method hold for the layer too.", "The remaining notes are on the crystal's structure and ground state.", "In our tests on oxides, the gap in r²SCAN with a U missed measured ones by 0.5 eV on average, and was about as often too wide as too narrow.", "r²SCAN+U+rVV10 can choose the wrong magnetic order, or give one to a crystal that really has none."], "caution": "Some of these results are doubtful; see the notes after them.", "values": {"exfoliation_energy_meV_per_Å2": 26.7, "exfoliation_energy_meV_per_atom": 72, "layer_band_gap_eV": 2.96, "layer_gap_is_direct": null, "layer_least_direct_gap_eV": 3.02, "layer_least_direct_gap_at": "Y", "layer_band_gap_hse06_eV": 3.86, "layer_band_gap_with_spin_orbit_eV": 2.94, "layer_ionisation_energy_eV": 7.63, "layer_electron_affinity_eV": 4.68, "layer_magnetic_order": "antiferromagnetic", "layer_thickness_between_outermost_nuclei_Å": 6.72, "layer_strain_when_freed_percent": {"least": -1.9, "greatest": -0.1}, "layer_spacing_in_the_crystal_Å": 5.39, "shortest_contact_between_layers_Å": 2.86}, "structure": {"free_layer": {"layer_group_in_its_standard_setting": "c2/m11", "cell": {"a": 5.834, "b": 9.942, "gamma": 90.0}, "columns": ["element", "x", "y", "height_Å", "moment_within_its_sphere_μB"], "atoms": [["Mn", 0.0, 0.0, 0.0, 4.19], ["Mn", 0.5, 0.5, 0.0, -4.19], ["Re", 0.0, 0.6821, -1.723, -0.01], ["Re", 0.5, 0.1821, -1.723, 0.01], ["Re", 0.0, 0.3179, 1.723, -0.01], ["Re", 0.5, 0.8179, 1.723, 0.01], ["O", 0.0, 0.6383, -3.358, -0.01], ["O", 0.5, 0.1383, -3.358, 0.01], ["O", 0.0, 0.8567, -1.592, 0.0], ["O", 0.5, 0.3567, -1.592, 0.0], ["O", 0.2437, 0.6175, -0.953, -0.01], ["O", 0.2563, 0.1175, -0.953, 0.01], ["O", 0.7437, 0.1175, -0.953, 0.01], ["O", 0.7563, 0.6175, -0.953, -0.01], ["O", 0.2437, 0.3825, 0.953, -0.01], ["O", 0.2563, 0.8825, 0.953, 0.01], ["O", 0.7437, 0.8825, 0.953, 0.01], ["O", 0.7563, 0.3825, 0.953, -0.01], ["O", 0.0, 0.1433, 1.592, 0.0], ["O", 0.5, 0.6433, 1.592, 0.0], ["O", 0.0, 0.3617, 3.358, -0.01], ["O", 0.5, 0.8617, 3.358, 0.01]], "relaxed_in": "r²SCAN+U+rVV10 (U = 1.7 eV on Mn)"}, "bulk_crystal": {"cell": {"a": 9.954, "b": 5.946, "c": 5.4, "beta": 92.5}, "sites": [["Mn", "2a", 0, 0, 0], ["Re", "4i", 0.3304, 0, 0.3092], ["O", "4i", 0.1561, 0, 0.2853], ["O", "4i", 0.3743, 0, 0.6193], ["O", "8j", 0.1123, 0.2569, 0.8289]], "relaxed_in": "r²SCAN+U+rVV10 (U = 1.7 eV on Mn)", "starting_structure": "a calculated one from the Materials Project"}}, "ground_state": {"method": "r²SCAN+U+rVV10", "program": "dft", "energy_above_hull_meV_per_atom": 0, "magnetic_order": "antiferromagnetic"}, "notes_on_the_results": {"notes": ["The layer's gap comes out indirect, with its valence top at S and its conduction bottom at Y, but by under 0.1 eV, too little for the method to settle.", "In HSE06, by the DFT code, at the same positions and without spin–orbit coupling, the layer's gap is 3.86 eV. The crystal's gap in HSE06 is 3.71 eV.", "In the DFT code's r²SCAN+U+rVV10, the layer's gap is 2.94 eV with spin–orbit coupling and 2.96 eV without. The run with the coupling was started with the spins along the layer's normal.", "The cell given is the layer's magnetic one, with 2 times the area of its chemical cell.", "The remaining notes are on the crystal's structure and ground state.", "The crystal's relaxation began in space group P-3 with 11 atoms in the primitive cell, and didn't keep that symmetry.", "An estimate puts this formula's other structure higher. It rests on a stored DFT result in the DFT code's r²SCAN+U+rVV10."]}, "run_times": {"this_property": ["r²SCAN+U+rVV10 single point, 13 runs (22 atoms, spin-polarised): from 9 s to 21 s (both of those: 60 k-points) on 16 vCPUs (AMD EPYC), summing to 3.2 min.", "r²SCAN+U+rVV10 relaxation in a fixed cell, 4 runs (22 atoms, 12 k-points, spin-polarised, cell with vacuum): from 15 s (5 steps) to 30 s (6 steps) on 16 vCPUs (AMD EPYC), summing to 83 s.", "r²SCAN+U+rVV10 single point with band energies, 5 runs (22 atoms, spin-polarised, cell with vacuum): from 21 s (12 k-points, bands at 20 k-points) to 47 s (12 k-points, bands at 36 k-points) on 16 vCPUs (AMD EPYC), summing to 3.0 min.", "HSE06 single point with band energies (22 atoms, 6 k-points, bands at 1 k-point, spin-polarised, cell with vacuum): 52 s on 32 vCPUs (AMD EPYC).", "HSE06 single point with band energies (22 atoms, 30 k-points, bands at 2 k-points, spin-polarised): 67 s on 16 vCPUs (AMD EPYC).", "r²SCAN+U+rVV10+SOC single point with band energies (22 atoms, 6 k-points, bands at 12 k-points, cell with vacuum): 5.0 min on 16 vCPUs (AMD EPYC).", "Together these used 4.1 vCPU-hours."]}}